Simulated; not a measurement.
{"formula": "Ca2Mg2As3", "space_group": "C2/m", "property": "dielectric response", "method": {"name": "r²SCAN perturbation theory, at 0 K", "program": "dft", "known_error": "In our tests against measurements, in r²SCAN, electronic permittivities of main-group and closed-shell compounds were typically 4% too high (65 crystals), and static ones under 20 were 4% off (85, mostly measured at room temperature)."}, "notes": ["In our tests on crystals that have gaps under 1.5 eV and no Pb or Bi, the electronic permittivity was up to 40% off.", "The indices and the reflectance, at normal incidence, hold well below the gap and above the vibrations, and the polarisability is by Clausius and Mossotti's relation. A single permittivity is a mean over directions, and the single index and the reflectance follow from the mean electronic permittivity. The principal indices are listed lowest first, and the birefringence is their spread.", "Tensors have x along a and y in the plane of a and b, and a Born tensor is that of the atom at its site's listed position, with a row for each direction of the field. An element's sites are numbered in the structure's order.", "The listed frequencies are harmonic, at Γ and transverse, with each degenerate set given once. Stability away from Γ wasn't calculated."], "caution": "Some of these results are doubtful; see the notes after them.", "values": {"static_permittivity": 16.5, "electronic_permittivity": 8.73, "ionic_permittivity": 7.72, "refractive_index": 2.95, "principal_refractive_indices": [2.872, 2.875, 3.111], "birefringence": 0.239, "reflectance_below_the_gap": 0.244, "electronic_polarisability_Å3_per_formula_unit": 28.5, "static_permittivity_tensor": [[17.7, 0, 1.6], [0, 15.2, 0], [1.6, 0, 16.4]], "electronic_permittivity_tensor": [[8.57, 0, 0.6], [0, 8.27, 0], [0.6, 0, 9.36]], "born_charges_e": [{"site": "Ca1", "mean": 2.46, "tensor": [[2.55, 0, -0.04], [0, 2.58, 0], [-0.09, 0, 2.27]]}, {"site": "Ca2", "mean": 2.34, "tensor": [[2.31, 0, 0.09], [0, 2.2, 0], [0.29, 0, 2.49]]}, {"site": "Mg1", "mean": 1.71, "tensor": [[1.82, 0, -0.05], [0, 1.76, 0], [-0.04, 0, 1.56]]}, {"site": "Mg2", "mean": 1.7, "tensor": [[1.65, 0, 0.24], [0, 1.63, 0], [-0.2, 0, 1.83]]}, {"site": "As1", "mean": -3.05, "tensor": [[-3.01, 0, -0.16], [0, -2.81, 0], [-0.15, 0, -3.32]]}, {"site": "As2", "mean": -2.93, "tensor": [[-3.24, 0, -0.09], [0, -2.88, 0], [-0.1, 0, -2.65]]}, {"site": "As3", "mean": -2.25, "tensor": [[-2.09, 0, 0.02], [0, -2.47, 0], [0.28, 0, -2.18]]}], "infrared_active_frequencies_cm-1": [90, 93, 99, 114, 129, 136, 150, 159, 165, 171, 185, 213, 216, 257, 265, 285, 291, 318], "permittivity_that_each_adds": [0.49, 0.0, 0.78, 0.11, 0.04, 0.76, 0.49, 0.33, 1.0, 0.86, 1.31, 0.25, 0.12, 0.29, 0.58, 0.0, 0.21, 0.11], "other_optical_frequencies_cm-1": [62, 79, 88, 105, 113, 117, 134, 136, 144, 164, 164, 171, 185, 212, 218, 236, 261, 274, 286, 286, 337], "highest_polar_longitudinal_frequency_cm-1": 327}, "structure": {"cell": {"a": 15.812, "b": 4.328, "c": 11.949, "beta": 125.87}, "sites": [["Ca", "4i", 0.1178, 0, 0.4683], ["Ca", "4i", 0.2314, 0, 0.8289], ["Mg", "4i", 0.0876, 0, 0.1591], ["Mg", "4i", 0.4527, 0, 0.1828], ["As", "4i", 0.1261, 0, 0.9732], ["As", "4i", 0.3456, 0, 0.6874], ["As", "4i", 0.4174, 0, 0.3791]], "relaxed_in": "r²SCAN", "starting_structure": "a calculated one from the Alexandria database"}, "ground_state": {"method": "r²SCAN", "program": "dft", "energy_above_hull_meV_per_atom": 45, "magnetic_order": "none"}, "notes_on_the_results": {"notes": ["The k-mesh may be coarse for the vibrations. It wasn't refined further, since a small error in their forces would change the static permittivity by under 4%.", "The least direct gap is only 0.86 eV in r²SCAN, whose gaps are usually too narrow, so the electronic permittivity and the figures that grow with it may be too large. In our tests r²SCAN's ε∞ was 7% above measurement in GaAs, but 29% in Cu₂O, whose band edge has d states.", "Of the 7.72 that the ions add to the mean permittivity, 1.31 comes from the vibration at 185 cm⁻¹ (kinetic energy 64% Ca and 34% As), 1.00 from that at 165 cm⁻¹ (66% Ca and 30% As) and 0.86 from that at 171 cm⁻¹ (77% Ca and 19% As). The lowest vibration that adds 0.1 or more is at 90 cm⁻¹ (88% As), and adds 0.49. The polar vibrations' mean frequency, weighted by what each adds and taken over inverse squares, is 147 cm⁻¹.", "The lowest optical vibration's kinetic energy is 76% As and 23% Ca, and the highest one's 85% Mg and 10% As.", "The structure's symmetry forbids piezoelectricity.", "The remaining notes are on the crystal's structure and ground state.", "At its size, the gap in r²SCAN is typically 20 to 40% too narrow, by our tests, and can be under half the real one."]}, "run_times": {"this_property": ["r²SCAN DFPT Γ-point phonons, permittivity and Born charges with their ground state (14 atoms, 81 k-points, 375-point k-mesh for the density and further k-points of its own for the field's response): 5.1 min on 16 vCPUs (Intel Xeon)."]}}